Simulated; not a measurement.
{"formula": "HfFeSi2", "space_group": "Pnma", "property": "electric field gradients and quadrupole couplings", "method": {"name": "r²SCAN", "program": "dft", "known_error": "In our tests on 74 crystals, 83 quadrupole couplings of various elements lay typically 10% from the measured ones, and within 25% four times in five, though small ones can be far off."}, "notes": ["The gradients are for atoms at rest. Vzz is the tensor's principal value of largest size. A coupling is the size of eQVzz/h, for the isotope's tabulated quadrupole moment Q (Stone, IAEA, INDC(NDS)-0833, 2021). A site's number counts its element's sites in the structure's order.", "Spin–orbit coupling is left out, which can move the gradients at and beside Hf. In our tests it moved some heavy elements' by next to nothing, and Bi's in Bi₂Se₃ by over half.", "The remaining notes are on the crystal's structure and ground state.", "r²SCAN puts the magnetic metals Cr, Fe and Co too low in energy beside many of their compounds, so one that has been made can seem unstable, most of all where that element is among its competing phases."], "caution": "Some of these results are doubtful; see the notes after them.", "structure": {"cell": {"a": 6.117, "b": 3.903, "c": 9.308}, "sites": [["Hf", "4c", 0.2234, 0.25, 0.1799], ["Fe", "4c", 0.0874, 0.25, 0.9031], ["Si", "4c", 0.257, 0.25, 0.4706], ["Si", "4c", 0.4567, 0.25, 0.8409]], "relaxed_in": "r²SCAN", "starting_structure": "a calculated one from the Alexandria database"}, "values": {"sites": {"Hf": {"Vzz_1e21_V_per_m2": -14.9, "asymmetry": 0.15, "Vzz_axis": "at 80° to its shortest bond (to Si)", "isotope": "177Hf", "quadrupole_coupling_size_MHz": 1212, "highest_NQR_line_MHz": 259}, "Fe": {"Vzz_1e21_V_per_m2": -2.81, "asymmetry": 0.86}, "Si1": {"Vzz_1e21_V_per_m2": -2.5, "asymmetry": 0.88}, "Si2": {"Vzz_1e21_V_per_m2": -1.53, "asymmetry": 0.25}}}, "ground_state": {"method": "r²SCAN", "program": "dft", "energy_above_hull_meV_per_atom": 45, "magnetic_order": "none"}, "notes_on_the_results": {"notes": ["Among the atoms of Hf, Vzz lies along 2 different directions.", "At Fe, Si1 and Si2, a coarser mesh of k-points may change the gradient by up to a quarter, or by 0.04 × 10²¹ V/m² where it is small.", "Where the asymmetry is near 1, Vzz's sign and axis say little.", "The remaining notes are on the crystal's structure and ground state.", "Another structure of this formula, one from the Materials Project in space group Immm, lies 43 meV per atom below the crystal."]}, "run_times": {"this_property": ["r²SCAN single point with electric field gradients, 2 runs (16 atoms): 14 s (384 k-points) and 33 s (840 k-points) on 16 vCPUs (Intel Xeon)."]}}